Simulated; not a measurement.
{"formula": "EuPtSbO6", "space_group": "P-31c", "property": "band gap", "method": {"name": "HSE06, without phonons or spin–orbit coupling", "program": "dft", "known_error": "We have no test on trivalent europium, whose empty 4f level may set the gap, and in our tests on three chalcogenides of divalent europium, whose gaps start from 4f levels, HSE06 was 1 to 1.5 eV narrower than the measured gap."}, "notes": ["The least direct gap is taken within one spin.", "HSE06's band edges were sought on its k-mesh, at points where the ground state's bands lie at or near their edges, and where its own levels pointed to a narrower gap. So a place that symmetry doesn't fix is usually taken from those bands, and is only rough.", "Spin–orbit coupling, which is left out, splits a partly filled f shell, and may change this gap markedly.", "Coordinates of k are in the reciprocal axes of the conventional cell.", "The remaining notes are on the crystal's structure and ground state.", "r²SCAN puts Eu's filled 4f levels too high, which narrows the gap of a compound of divalent Eu or closes it, and its volume can be 5% too small. It also binds trivalent Eu too weakly, by about 0.6 eV for each Eu atom beyond its usual error, in our test against measurement.", "r²SCAN can choose the wrong magnetic order, or give one to a crystal that really has none."], "caution": "The crystal's structure or ground state is in some doubt; see the notes after the results.", "values": {"band_gap_eV": 2.21, "gap_type": "indirect", "valence_top_at": "near k = (0.48, −0.02, 0.24)", "conduction_bottom_at": "Γ", "least_direct_gap_eV": 2.24, "least_direct_gap_at": "near k = (0.48, −0.02, 0.24)", "band_gap_with_spin_orbit_eV": null}, "structure": {"cell": {"a": 5.249, "c": 10.01}, "sites": [["Eu", "2b", 0, 0, 0], ["Pt", "2c", "1/3", "2/3", 0.25], ["Sb", "2d", "2/3", "1/3", 0.25], ["O", "12i", 0.0017, 0.3617, 0.6414]], "relaxed_in": "r²SCAN", "starting_structure": "a guess, made by putting other elements into another crystal's structure, and relaxing or resizing it with learned potentials"}, "ground_state": {"method": "r²SCAN", "program": "dft", "energy_above_hull_meV_per_atom": 0, "band_gap_eV": 0.1, "band_gap_with_spin_orbit_eV": 0.1, "magnetic_order": "ferromagnetic"}, "notes_on_the_results": {"notes": ["Both edges belong to the majority spin.", "HSE06 with spin–orbit coupling isn't set up here for magnets. The change that the coupling makes in r²SCAN would leave a gap of 2.21 eV, but what it does to this partly filled shell there needn't hold in HSE06.", "The remaining notes are on the crystal's structure and ground state.", "Its Eu has a moment of about 6 μB, which marks it as trivalent, or nearly so. The real trivalent ion has no moment in its ground state, since its orbital moment, which is left out here, cancels its spin. r²SCAN also puts its one empty majority-spin 4f level at or just above the Fermi level, which closes any real gap or makes it far too narrow.", "A distortion to a lower symmetry strains the crystal by up to 0.5% and shifts atoms by up to 0.01 Å, which is averaged out in the structure that is given."]}, "run_times": {"this_property": ["HSE06 single point with band energies (18 atoms, 30 k-points, bands at 8 k-points, spin-polarised): 78 s on 16 vCPUs (Intel Xeon)."]}}